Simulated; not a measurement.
{"series": "a proton's hop in amorphous Al₂O₃, towards the channel's middle, in a stack of amorphous Al₂O₃ on amorphous InGaZn₄O₇, by its depth at interface 1, amorphous InGaZn₄O₇ under amorphous Al₂O₃", "what_changes": "its depth, and with it the local bonds and strain, which differ from site to site", "about": "These values are gathered from the members' own records, and the series may have further members that aren't given here. A pair of members is compared in the methods that have both. The methods disagree on it if two put it in opposite orders, each by more than any stated margin, and it's otherwise too close to tell if one is within that margin. Signs are counted likewise. A percentage is null where the mean size is within the margin. Agreement between methods doesn't show that they're right.", "quantities": [{"quantity": "the barrier from the start, in eV", "methods_and_checks": ["Plane-wave PAW DFT, with waves that fade out about a cutoff of 510 eV and end at 561, the one k-point (¼, ¼, ¼) and 0.01 eV of Gaussian smearing. A learned potential proposed each route, and r²SCAN and HSE06 each relaxed its ends and its elastic band, unless a member's note says otherwise. The other hybrids are single points on HSE06's path, and the other functionals on r²SCAN's. Each member has its own lowest route, so the partner atoms can differ, as well as what the series changes. A route has a start and an end. Each is this route's own local minimum, with the reactants or the products side by side, and their lowest form can lie well under it. Against 10 measured activation energies of H₂'s reaction with dangling bonds and of the H's loss, with zero-point terms, HSE06 was 0.35 eV off on average (16% of their size). That missed our marks, but beat predicting no change between like cases. The others' mean misses were: HISS 0.36 eV (17%), r²SCAN 0.39 eV (18%). At the Si and Ge of a channel, its barriers counted from H₂ in the gas were on average 0.33 eV too low (21%), and its energies to free an H atom 0.48 eV too high (18%). Some of the measured barriers count from H₂ dissolved in the oxide, which could move that first error by 0.1 eV (6%) either way. Those are all in Si, SiGe, SiC or SiO₂, and no other material's, passivant's or step's energy was checked."], "members": [{"member": "at a depth of 0.1 Å (O255, which was bonded to two Al and two Zn)", "note": "The two paths differ in whether Ga9–O104 changes, so some of the functionals' spread may come from that.", "HSE06": 0.3, "HISS": 0.4, "r²SCAN": 0.26}, {"member": "at a depth of 0.7 Å (O94, which was bonded to two Al and one Zn)", "HSE06": 0.04, "HISS": 0.09, "r²SCAN": 0.03}, {"member": "at a depth of 1.9 Å (O101, which was bonded to four Al)", "note": "In r²SCAN another route's end, with the products placed otherwise, lies 0.09 eV under this one's, so the barrier from there is that much higher.", "HSE06": 1.6, "HISS": 1.77, "r²SCAN": 1.57}, {"member": "at a depth of 3.0 Å (O234, which was bonded to three Al)", "note": "In HSE06 and r²SCAN the top is that of the reactants' approach, and O234–H274 breaks between later images, so no rates are given. ", "HSE06": 0.25, "HISS": 0.18, "r²SCAN": 0.32}], "agreement": {"margin": 0.05, "all methods": {"on_each_member's_sign": {"agree": 3, "disagree": 0, "too_close_to_tell": 1}, "on_each_pair's_order": {"agree": 5, "disagree": 1}}, "HISS against HSE06": {"on_each_member's_sign": {"agree": 3, "disagree": 0, "too_close_to_tell": 1}, "on_each_pair's_order": {"agree": 5, "disagree": 0, "too_close_to_tell": 1}, "mean_difference": 0.0625, "mean_absolute_difference_as_percent_of_the_mean_size": 17.8, "mean_absolute_difference_in_changes_between_members_as_percent_of_their_mean_size": 16.3}, "r²SCAN against HSE06": {"on_each_member's_sign": {"agree": 3, "disagree": 0, "too_close_to_tell": 1}, "on_each_pair's_order": {"agree": 5, "disagree": 0, "too_close_to_tell": 1}, "mean_difference": -0.0025, "mean_absolute_difference_as_percent_of_the_mean_size": 6.8, "mean_absolute_difference_in_changes_between_members_as_percent_of_their_mean_size": 7.4}}}, {"quantity": "the reverse barrier, in eV", "methods_and_checks": ["Plane-wave PAW DFT, with waves that fade out about a cutoff of 510 eV and end at 561, the one k-point (¼, ¼, ¼) and 0.01 eV of Gaussian smearing. A learned potential proposed each route, and r²SCAN and HSE06 each relaxed its ends and its elastic band, unless a member's note says otherwise. The other hybrids are single points on HSE06's path, and the other functionals on r²SCAN's. Each member has its own lowest route, so the partner atoms can differ, as well as what the series changes. A route has a start and an end. Each is this route's own local minimum, with the reactants or the products side by side, and their lowest form can lie well under it. Against 10 measured activation energies of H₂'s reaction with dangling bonds and of the H's loss, with zero-point terms, HSE06 was 0.35 eV off on average (16% of their size). That missed our marks, but beat predicting no change between like cases. The others' mean misses were: HISS 0.36 eV (17%), r²SCAN 0.39 eV (18%). At the Si and Ge of a channel, its barriers counted from H₂ in the gas were on average 0.33 eV too low (21%), and its energies to free an H atom 0.48 eV too high (18%). Some of the measured barriers count from H₂ dissolved in the oxide, which could move that first error by 0.1 eV (6%) either way. Those are all in Si, SiGe, SiC or SiO₂, and no other material's, passivant's or step's energy was checked."], "members": [{"member": "at a depth of 0.1 Å (O255, which was bonded to two Al and two Zn)", "note": "The two paths differ in whether Ga9–O104 changes, so some of the functionals' spread may come from that.", "HSE06": 0.38, "HISS": 0.4, "r²SCAN": 0.35}, {"member": "at a depth of 0.7 Å (O94, which was bonded to two Al and one Zn)", "HSE06": 0.35, "HISS": 0.3, "r²SCAN": 0.35}, {"member": "at a depth of 1.9 Å (O101, which was bonded to four Al)", "note": "In r²SCAN another route's end, with the products placed otherwise, lies 0.09 eV under this one's, so the barrier from there is that much higher.", "HSE06": 0.68, "HISS": 0.77, "r²SCAN": 0.68}, {"member": "at a depth of 3.0 Å (O234, which was bonded to three Al)", "note": "In HSE06 and r²SCAN the top is that of the reactants' approach, and O234–H274 breaks between later images, so no rates are given. ", "HSE06": 1.6, "HISS": 1.67, "r²SCAN": 1.62}], "agreement": {"margin": 0.05, "all methods": {"on_each_member's_sign": {"agree": 4, "disagree": 0}, "on_each_pair's_order": {"agree": 5, "disagree": 0, "too_close_to_tell": 1}}, "HISS against HSE06": {"on_each_member's_sign": {"agree": 4, "disagree": 0}, "on_each_pair's_order": {"agree": 5, "disagree": 0, "too_close_to_tell": 1}, "mean_difference": 0.0325, "mean_absolute_difference_as_percent_of_the_mean_size": 7.6, "mean_absolute_difference_in_changes_between_members_as_percent_of_their_mean_size": 11.6}, "r²SCAN against HSE06": {"on_each_member's_sign": {"agree": 4, "disagree": 0}, "on_each_pair's_order": {"agree": 5, "disagree": 0, "too_close_to_tell": 1}, "mean_difference": -0.0025, "mean_absolute_difference_as_percent_of_the_mean_size": 1.7, "mean_absolute_difference_in_changes_between_members_as_percent_of_their_mean_size": 3.7}}}, {"quantity": "the reaction energy, in eV", "methods_and_checks": ["Plane-wave PAW DFT, with waves that fade out about a cutoff of 510 eV and end at 561, the one k-point (¼, ¼, ¼) and 0.01 eV of Gaussian smearing. A learned potential proposed each route, and r²SCAN and HSE06 each relaxed its ends and its elastic band, unless a member's note says otherwise. The other hybrids are single points on HSE06's path, and the other functionals on r²SCAN's. Each member has its own lowest route, so the partner atoms can differ, as well as what the series changes. A route has a start and an end. Each is this route's own local minimum, with the reactants or the products side by side, and their lowest form can lie well under it. Against 10 measured activation energies of H₂'s reaction with dangling bonds and of the H's loss, with zero-point terms, HSE06 was 0.35 eV off on average (16% of their size). That missed our marks, but beat predicting no change between like cases. The others' mean misses were: HISS 0.36 eV (17%), r²SCAN 0.39 eV (18%). At the Si and Ge of a channel, its barriers counted from H₂ in the gas were on average 0.33 eV too low (21%), and its energies to free an H atom 0.48 eV too high (18%). Some of the measured barriers count from H₂ dissolved in the oxide, which could move that first error by 0.1 eV (6%) either way. Those are all in Si, SiGe, SiC or SiO₂, and no other material's, passivant's or step's energy was checked."], "members": [{"member": "at a depth of 0.1 Å (O255, which was bonded to two Al and two Zn)", "note": "The two paths differ in whether Ga9–O104 changes, so some of the functionals' spread may come from that.", "HSE06": -0.08, "HISS": 0.0, "r²SCAN": -0.09}, {"member": "at a depth of 0.7 Å (O94, which was bonded to two Al and one Zn)", "HSE06": -0.31, "HISS": -0.21, "r²SCAN": -0.32}, {"member": "at a depth of 1.9 Å (O101, which was bonded to four Al)", "note": "In r²SCAN another route's end, with the products placed otherwise, lies 0.09 eV under this one's, so the barrier from there is that much higher.", "HSE06": 0.92, "HISS": 0.99, "r²SCAN": 0.89}, {"member": "at a depth of 3.0 Å (O234, which was bonded to three Al)", "note": "In HSE06 and r²SCAN the top is that of the reactants' approach, and O234–H274 breaks between later images, so no rates are given. ", "HSE06": -1.35, "HISS": -1.49, "r²SCAN": -1.31}], "agreement": {"margin": 0.05, "all methods": {"on_each_member's_sign": {"agree": 3, "disagree": 0, "too_close_to_tell": 1}, "on_each_pair's_order": {"agree": 6, "disagree": 0}}, "HISS against HSE06": {"on_each_member's_sign": {"agree": 3, "disagree": 0, "too_close_to_tell": 1}, "on_each_pair's_order": {"agree": 6, "disagree": 0}, "mean_difference": 0.0275, "mean_absolute_difference_as_percent_of_the_mean_size": 14.7, "mean_absolute_difference_in_changes_between_members_as_percent_of_their_mean_size": 10.4}, "r²SCAN against HSE06": {"on_each_member's_sign": {"agree": 4, "disagree": 0}, "on_each_pair's_order": {"agree": 6, "disagree": 0}, "mean_difference": -0.0025, "mean_absolute_difference_as_percent_of_the_mean_size": 3.4, "mean_absolute_difference_in_changes_between_members_as_percent_of_their_mean_size": 3.0}}}]}